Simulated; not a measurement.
{"formula": "BaCuAmS3", "space_group": "Cmcm", "property": "band gap", "method": {"name": "HSE06, without phonons or spin–orbit coupling", "program": "our DFT code", "known_error": "We have no test on such magnets, and in our tests on four magnetic dioxides of actinides HSE06 missed the measured gap by 0.3 eV on average."}, "notes": ["The least direct gap is taken within one spin.", "With americium this gap may depend on the code: in our one test, of its diiodide, VASP's was 0.4 eV narrower than our DFT code's.", "HSE06's band edges were sought on its k-mesh, at points where the ground state's bands lie at or near their edges, and where its own levels pointed to a narrower gap. So a place that symmetry doesn't fix is usually taken from those bands, and is only rough.", "HSE06 with spin–orbit coupling isn't set up here for magnets.", "Spin–orbit coupling, which is left out, splits a partly filled f shell, and may change this gap markedly.", "Coordinates of k are in the reciprocal axes of the conventional cell.", "The remaining notes are on the crystal's structure and ground state.", "Nearly all the compounds of Am from which the hull is built are copies of like elements' compounds, so a missing competing phase is likelier than usual.", "A partly filled 5f shell has several states in r²SCAN, and a calculation can end in one that is up to 0.1 eV per atom above the lowest, with another gap and another ranking of the magnetic orders. In our tests against measurement, r²SCAN bound trivalent americium too weakly, by about 0.8 eV for each Am atom, and tetravalent by 0.4. So it can make americium divalent where it really isn't.", "The ground state's moments on americium are the spins alone, without the orbital moments that spin–orbit coupling brings. In trivalent americium, the usual kind, the orbital moment cancels the spin, so americium may really have no moment.", "r²SCAN puts the filled 5f levels of americium too high and the empty ones too low, which can close a gap, and then makes its magnetic order unreliable.", "r²SCAN can give a metal moments that are too large, or that the real one lacks, and can choose the wrong order."], "caution": "The crystal's structure or ground state is in some doubt; see the notes after the results.", "values": {"band_gap_eV": 1.17, "gap_type": "indirect", "valence_top_at": "Γ", "conduction_bottom_at": "near k = (0.45, 0.13, 0.5)", "least_direct_gap_eV": 1.72, "least_direct_gap_at": "Γ", "band_gap_with_spin_orbit_eV": null}, "structure": {"cell": {"a": 4.073, "b": 13.445, "c": 10.488}, "sites": [["Ba", "4c", 0, 0.2565, 0.25], ["Cu", "4c", 0, 0.5339, 0.25], ["Am", "4a", 0, 0, 0], ["S", "4c", 0, 0.9385, 0.25], ["S", "8f", 0, 0.3661, 0.5698]], "relaxed_in": "r²SCAN", "starting_structure": "a guess, made by putting other elements into another crystal's structure, with its cell estimated from like compounds, by learned potentials and a fit to DFT's volumes"}, "ground_state": {"method": "r²SCAN", "program": "our DFT code", "energy_above_hull_meV_per_atom": 0, "band_gap_eV": 0.0, "band_gap_with_spin_orbit_eV": 0.0, "magnetic_order": "ferromagnetic", "kind_of_order_is_decided_in_this_method": false}, "notes_on_the_results": {"notes": ["Both edges belong to the majority spin.", "The structure was relaxed as a metal's, since r²SCAN leaves it no gap.", "The remaining notes are on the crystal's structure and ground state.", "The magnetic order is undecided, since the lowest states are too close to rank with confidence.", "Spin–orbit coupling takes the ground state's density of states at the Fermi level from 0.44 to 0.58 per eV per atom."]}, "run_times": {"this_property": ["Our DFT code, HSE06 single point with band energies (12 atoms, 81 k-points, bands at 11 k-points, spin-polarised): 21 min on 16 vCPUs (Intel Xeon).", "Our DFT code, HSE06 single point with band energies (12 atoms, 81 k-points, bands at 11 k-points, spin-polarised): 11 min on 32 vCPUs (Intel Xeon).", "Our DFT code, PBEsol+U single point, 2 runs (12 atoms, 12 k-points, spin-polarised): 28 to 33 s each on 4 vCPUs (Intel Xeon).", "Our DFT code, PBEsol+U search for the lowest filling of the orbitals (12 atoms, 12 k-points, spin-polarised, light settings): 2.5 min on 4 vCPUs (Intel Xeon).", "Together these used 11 vCPU-hours."]}}